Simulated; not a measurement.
{"material": "amorphous SiO₂/largely crystalline HfO₂ with an oxide layer of 50% Al and 50% Ho, at 10.9×10¹⁴ cations/cm²", "family": "thinner and thicker dipole layers between amorphous silica and largely crystalline hafnia", "design": {"dopant": "Al", "codopant": "Ho", "share": 50, "cations": 12}, "added_cations_1e14_per_cm2": {"Al": 5.44, "Ho": 5.44}, "method": "Learned potentials made this structure. NEP89 quenched the two films, and PET-MAD relaxed them, and then, with every mass set to 25 u, melted the middle of the stack at 5000 K, held it at 3200 K for 4.5 ps, cooled it to 1400 K in 9 ps and then to 100 K, and relaxed it. r²SCAN in our DFT code at 500 eV (PAW, Γ point, dipole correction) then relaxed it for up to 12 steps, towards 0.12 eV/Å. Atoms tagged 0 stayed where the potentials put them, and those tagged 2 moved as one body. The undoped stacks' and crystalline oxides' values were calculated beforehand in our DFT code, with the same PAW files. A threshold shift is the vacuum step of a blank, which is the same stack with a layer of HfO₂, less this stack's. The learned potential is poor for open 4f shells, so it melted Y in place of Ho, and only the DFT relaxation tells the two apart. There Ho is trivalent, with its 4f electrons held in the core, so their levels are left out of the gap. The blank's layer has as many cations as this one. What HSE06 adds to the blank is taken from a blank with eight. No cell was tested for whether bonds still join the silica to the hafnia.", "check_against_measurements": "At this dose the method failed its check. With La, Al and Y, mean shifts from the blank were 0.37 V off, where predicting no shift gives 0.29, though the three came out in the measured order. From the stack with no layer, which wasn't the check's zero, they were 0.20 V off. The measured values were interpolated or scaled from other doses, and the other elements and quantities are unchecked at this one. Measured with Al alone, in other stacks: +40 mV for each 10¹⁴/cm² (Suarez-Segovia et al., IEEE Electron Device Letters), and +0.12 V for 0.56 nm of its oxide (Zheng et al., IEEE Transactions on Electron Devices, 2022). No measured shift was compared for Ho.", "limits": "There is no silicon channel, gate metal or fixed charge, and the layer was put at the interface by hand. The potentials have no explicit long-range electrostatics. PET-MAD's energies favour large dipoles more than r²SCAN's do, so it probably exaggerates differences between layers. The slab's free faces can set its gap. The melt's height is fixed by an assumed volume for each oxide, which the added thickness mostly repeats.", "note": "This is one small glass. Its step scatters from glass to glass by 0.6 to 1.2 V, depending on the layer, so only the mean of many is a prediction. A state's shares are as our DFT code divides it among the atoms, and another division would give other shares.", "caution": "Some of these results are doubtful; see the notes after them.", "zero_of_the_shifts": "The blank only adds HfO₂ to HfO₂, which should shift nothing, yet its vacuum step lies 0.41 ± 0.05 V from that of the stack with no layer, for an unknown cause. So the zero of these shifts is unsure by about that much, and those from the blank were mostly more negative than the measured ones. This layer's mean shift is negative from the blank and positive from the stack with no layer, so the calculation doesn't show which way it moves a threshold.", "threshold_shift_of_all_cells_V": {"mean": -0.282, "standard_error": 0.087, "cells": 128, "mean_from_the_stack_with_no_layer": 0.128}, "r2SCAN": {"vacuum_step_hafnia_less_silica_eV": -0.45, "slab_gap_eV": 4.122, "highest_filled_state_shares": {"O": 0.96, "Si": 0.0, "Hf": 0.04, "Ho": 0.0, "Al": 0.0}, "lowest_empty_state_shares": {"O": 0.57, "Si": 0.06, "Hf": 0.19, "Ho": 0.11, "Al": 0.07}, "threshold_shift_V": -1.293, "largest_force_left_eV_per_angstrom": 0.069, "dopants": {"Al": {"effective_coordination_number": 3.89, "oxygen_bond_angstrom": 1.767, "share_of_its_oxygens_on_Si": 0.56, "share_of_its_oxygens_on_Hf": 0.22}, "Ho": {"effective_coordination_number": 5.06, "oxygen_bond_angstrom": 2.24, "share_of_its_oxygens_on_Si": 0.37, "share_of_its_oxygens_on_Hf": 0.56}}, "Si_O_Si_bridges": 40, "oxygens_on_one_Si": 16, "O_O_bonds": 0}, "structure_from_the_learned_potentials": {"cell_angstrom": [10.5, 10.5, 30.0], "elements": "O O O O Si O O Si Si Si O O Si O O O O Si Si O O O O O Si Si O Si O O O O O Si Si Si O Si Si Si Si O O O O O O Si O O O O O O O O O O Si Si Si O O Si O O Si O O O Si O O O O O Hf O O Hf O O O O Hf O O O O O O O Hf O Hf O Hf O O Hf O O Hf Hf Hf Hf O Hf Hf O O Hf O O Hf O O O O O O Hf Hf O Hf O O O O O Hf Hf Hf O O Hf O Hf O O Hf O O O O O Ho Al Al O Al O O O Ho Ho Ho O O O O Al O Ho O O O O O Ho Al O Al O", "tags": "101101000001100010010001011001010111111110001101100101011110111010010001211112222122122111112211122211121112211212122121211121121212222212211222111111111111111111111111111111", "positions_angstrom": [[5.556, 1.294, 12.117], [8.428, 9.501, 7.487], [1.198, 2.447, 9.791], [7.132, 0.839, 14.285], [6.46, 1.243, 6.011], [7.053, 8.755, 12.389], [7.334, 5.438, 5.728], [0.918, 10.482, 6.525], [5.293, 10.36, 8.256], [8.407, 6.592, 6.186], [3.147, 2.494, 6.094], [0.59, 3.979, 12.469], [5.466, 8.494, 12.559], [2.041, 4.934, 6.064], [6.105, 4.55, 7.978], [6.341, 0.931, 7.603], [0.536, 1.148, 12.226], [0.314, 2.493, 8.338], [7.405, 8.448, 8.183], [2.085, 5.937, 10.604], [0.814, 1.424, 7.248], [8.409, 8.034, 5.356], [5.873, 8.886, 7.794], [3.91, 4.62, 12.694], [0.693, 5.272, 6.932], [2.938, 9.52, 11.241], [1.892, 9.207, 12.42], [3.574, 0.929, 6.139], [9.287, 2.164, 8.731], [4.493, 2.767, 9.96], [3.861, 0.274, 7.615], [9.481, 9.043, 12.425], [2.281, 0.068, 5.627], [1.016, 9.089, 9.279], [5.601, 0.718, 13.672], [9.797, 4.426, 11.527], [8.95, 5.391, 12.516], [0.806, 6.317, 9.74], [8.439, 1.96, 10.136], [7.77, 4.847, 13.506], [10.453, 6.249, 16.085], [7.872, 6.982, 7.678], [10.147, 10.115, 5.576], [5.003, 0.852, 5.341], [5.332, 0.212, 9.813], [0.179, 7.821, 9.834], [0.218, 3.897, 7.597], [5.578, 1.637, 10.546], [0.422, 10.434, 9.961], [9.927, 5.966, 6.161], [1.153, 6.205, 8.159], [5.273, 6.872, 12.606], [7.592, 0.254, 5.35], [7.346, 5.904, 14.602], [3.555, 4.084, 8.105], [6.885, 2.407, 9.972], [4.595, 1.622, 14.509], [4.975, 5.161, 10.344], [1.21, 1.082, 10.782], [6.264, 4.364, 6.346], [5.186, 5.331, 12.04], [2.785, 0.677, 10.969], [10.168, 5.222, 10.18], [4.898, 4.13, 9.018], [9.03, 3.073, 11.168], [6.743, 2.852, 5.896], [3.355, 4.049, 6.479], [3.821, 1.339, 17.109], [0.94, 9.397, 7.729], [4.732, 4.597, 5.79], [8.635, 9.6, 5.878], [7.646, 8.505, 9.757], [4.502, 9.679, 22.844], [5.862, 4.599, 20.633], [1.267, 7.046, 16.676], [5.339, 5.803, 17.934], [9.689, 4.506, 19.178], [7.271, 0.933, 24.604], [1.973, 9.677, 22.638], [0.731, 2.68, 24.226], [7.27, 7.935, 24.615], [0.518, 7.982, 20.97], [7.27, 4.428, 24.61], [4.827, 4.433, 24.652], [4.391, 0.955, 19.228], [4.827, 7.927, 24.655], [4.506, 2.682, 22.839], [8.307, 7.934, 21.064], [5.833, 0.943, 20.729], [8.409, 4.486, 20.964], [3.174, 4.472, 20.996], [2.997, 2.735, 19.026], [5.976, 2.68, 24.232], [9.749, 9.679, 22.847], [4.388, 4.404, 19.298], [2.839, 5.689, 18.76], [7.041, 2.685, 20.474], [4.828, 0.932, 24.655], [7.222, 6.188, 22.654], [5.974, 9.679, 24.236], [0.636, 0.923, 20.372], [3.026, 7.873, 20.953], [2.05, 2.462, 17.15], [0.725, 6.18, 24.228], [1.658, 2.635, 20.56], [1.812, 9.602, 20.515], [0.59, 4.342, 20.692], [3.387, 7.93, 23.123], [5.97, 6.181, 24.236], [8.218, 6.22, 18.97], [0.532, 2.962, 18.469], [8.634, 7.931, 23.137], [3.833, 8.034, 16.838], [7.22, 9.681, 22.65], [7.043, 6.222, 20.605], [4.504, 6.182, 22.836], [10.083, 4.434, 24.657], [8.378, 2.871, 18.963], [2.024, 7.933, 24.602], [8.903, 1.401, 16.325], [9.75, 6.183, 22.842], [1.807, 6.213, 20.524], [7.016, 9.774, 20.44], [3.141, 0.942, 20.972], [3.39, 4.431, 23.12], [5.535, 2.724, 18.971], [8.43, 9.56, 19.022], [1.977, 2.682, 22.638], [5.968, 7.83, 20.009], [2.024, 4.427, 24.595], [5.444, 8.14, 18.001], [3.392, 0.93, 23.121], [8.638, 4.432, 23.135], [10.084, 0.931, 24.655], [9.753, 2.684, 22.843], [0.729, 9.677, 24.227], [10.38, 10.137, 14.582], [8.641, 0.931, 23.132], [2.024, 0.928, 24.592], [8.326, 0.967, 20.886], [9.658, 7.92, 19.509], [1.974, 6.186, 22.642], [10.081, 7.928, 24.659], [7.226, 2.686, 22.649], [0.28, 6.276, 19.14], [3.066, 9.847, 18.924], [8.38, 8.794, 14.386], [7.706, 2.205, 15.32], [8.243, 9.316, 11.16], [3.454, 3.762, 16.344], [10.442, 1.038, 15.607], [0.774, 2.559, 15.223], [6.841, 7.884, 16.716], [4.418, 8.979, 11.454], [1.968, 9.181, 17.169], [7.381, 5.783, 16.759], [3.188, 5.975, 16.655], [5.777, 10.031, 18.652], [6.525, 4.502, 12.511], [8.628, 3.537, 14.26], [9.603, 5.175, 17.035], [0.075, 3.829, 14.224], [1.028, 0.686, 16.957], [2.575, 4.033, 11.237], [8.382, 0.507, 10.767], [6.399, 3.112, 16.049], [2.536, 8.89, 9.786], [0.607, 5.317, 14.924], [5.21, 9.59, 13.786], [9.582, 0.969, 18.778], [4.741, 2.49, 16.013], [9.415, 7.394, 15.616], [0.387, 9.984, 12.883], [0.529, 9.233, 18.772]]}, "structure_after_r2SCAN": {"cell_angstrom": [10.5, 10.5, 30.0], "elements": "O O O O Si O O Si Si Si O O Si O O O O Si Si O O O O O Si Si O Si O O O O O Si Si Si O Si Si Si Si O O O O O O Si O O O O O O O O O O Si Si Si O O Si O O Si O O O Si O O O O O Hf O O Hf O O O O Hf O O O O O O O Hf O Hf O Hf O O Hf O O Hf Hf Hf Hf O Hf Hf O O Hf O O Hf O O O O O O Hf Hf O Hf O O O O O Hf Hf Hf O O Hf O Hf O O Hf O O O O O Ho Al Al O Al O O O Ho Ho Ho O O O O Al O Ho O O O O O Ho Al O Al O", "tags": "101101000001100010010001011001010111111110001101100101011110111010010001211112222122122111112211122211121112211212122121211121121212222212211222111111111111111111111111111111", "positions_angstrom": [[5.641, 1.339, 12.032], [8.428, 9.501, 7.487], [1.221, 2.481, 9.76], [7.088, 0.946, 14.224], [6.46, 1.243, 6.011], [7.039, 8.866, 12.406], [7.334, 5.438, 5.728], [0.918, 10.482, 6.525], [5.293, 10.36, 8.256], [8.407, 6.592, 6.186], [3.147, 2.494, 6.094], [0.506, 4.128, 12.288], [5.458, 8.578, 12.528], [2.041, 4.934, 6.064], [6.105, 4.55, 7.978], [6.341, 0.931, 7.603], [0.606, 1.242, 12.195], [0.314, 2.493, 8.338], [7.405, 8.448, 8.183], [1.977, 6.017, 10.621], [0.814, 1.424, 7.248], [8.409, 8.034, 5.356], [5.873, 8.886, 7.794], [3.831, 4.734, 12.633], [0.693, 5.272, 6.932], [2.935, 9.539, 11.218], [1.917, 9.27, 12.433], [3.574, 0.929, 6.139], [9.287, 2.164, 8.731], [4.479, 2.795, 9.962], [3.861, 0.274, 7.615], [9.462, 9.248, 12.452], [2.281, 0.068, 5.627], [0.983, 9.117, 9.282], [5.559, 0.825, 13.58], [9.692, 4.506, 11.362], [8.828, 5.525, 12.267], [0.731, 6.364, 9.703], [8.399, 1.986, 10.092], [7.704, 5.008, 13.333], [10.482, 6.67, 15.746], [7.872, 6.982, 7.678], [10.147, 10.115, 5.576], [5.003, 0.852, 5.341], [5.331, 0.229, 9.796], [0.102, 7.866, 9.797], [0.218, 3.897, 7.597], [5.579, 1.67, 10.481], [0.425, 10.482, 9.952], [9.927, 5.966, 6.161], [1.153, 6.205, 8.159], [5.243, 6.954, 12.55], [7.592, 0.254, 5.35], [7.301, 6.105, 14.378], [3.555, 4.084, 8.105], [6.86, 2.445, 9.86], [4.508, 1.793, 14.262], [4.91, 5.221, 10.289], [1.249, 1.123, 10.748], [6.264, 4.364, 6.346], [5.117, 5.417, 11.973], [2.811, 0.68, 10.902], [10.074, 5.253, 9.999], [4.898, 4.13, 9.018], [8.962, 3.114, 11.112], [6.743, 2.852, 5.896], [3.355, 4.049, 6.479], [3.803, 1.834, 16.766], [0.94, 9.397, 7.729], [4.732, 4.597, 5.79], [8.635, 9.6, 5.878], [7.643, 8.521, 9.763], [4.562, 10.24, 22.398], [5.928, 5.172, 20.172], [1.331, 7.492, 16.19], [5.41, 6.388, 17.468], [9.759, 5.031, 18.806], [7.33, 1.494, 24.158], [2.033, 10.238, 22.192], [0.79, 3.24, 23.78], [7.33, 8.496, 24.17], [0.58, 8.528, 20.56], [7.33, 4.989, 24.164], [4.887, 4.994, 24.206], [4.444, 1.48, 18.813], [4.887, 8.488, 24.209], [4.566, 3.242, 22.393], [8.353, 8.498, 20.625], [5.904, 1.473, 20.297], [8.457, 5.056, 20.527], [3.252, 5.042, 20.552], [3.064, 3.292, 18.635], [6.035, 3.241, 23.787], [9.809, 10.24, 22.401], [4.456, 4.947, 18.86], [2.899, 6.21, 18.299], [7.088, 3.232, 20.036], [4.888, 1.493, 24.209], [7.282, 6.749, 22.209], [6.034, 10.24, 23.79], [0.715, 1.44, 19.957], [3.103, 8.408, 20.501], [2.078, 2.991, 16.81], [0.785, 6.741, 23.783], [1.71, 3.175, 20.141], [1.896, 10.126, 20.063], [0.663, 4.899, 20.308], [3.447, 8.491, 22.678], [6.03, 6.742, 23.79], [8.3, 6.797, 18.558], [0.585, 3.484, 18.146], [8.694, 8.492, 22.691], [3.86, 8.558, 16.401], [7.28, 10.242, 22.205], [7.099, 6.796, 20.177], [4.564, 6.743, 22.39], [10.143, 4.994, 24.211], [8.434, 3.403, 18.548], [2.084, 8.494, 24.156], [8.958, 1.705, 16.056], [9.81, 6.744, 22.397], [1.88, 6.752, 20.087], [7.095, 10.319, 19.987], [3.206, 1.477, 20.525], [3.45, 4.992, 22.675], [5.585, 3.262, 18.557], [8.522, 10.094, 18.585], [2.037, 3.243, 22.192], [6.032, 8.393, 19.524], [2.084, 4.988, 24.149], [5.46, 8.741, 17.548], [3.452, 1.491, 22.675], [8.698, 4.993, 22.69], [10.144, 1.492, 24.209], [9.813, 3.244, 22.397], [0.789, 10.238, 23.782], [10.536, 10.374, 14.58], [8.701, 1.492, 22.687], [2.084, 1.489, 24.146], [8.396, 1.515, 20.433], [9.743, 8.455, 19.095], [2.034, 6.747, 22.196], [10.141, 8.489, 24.214], [7.286, 3.247, 22.203], [0.35, 6.804, 18.717], [3.171, 10.321, 18.472], [8.26, 9.295, 14.419], [7.69, 2.438, 15.106], [8.238, 9.362, 11.162], [3.482, 4.246, 15.919], [10.526, 1.425, 15.372], [0.79, 2.971, 14.962], [6.855, 8.528, 16.195], [4.422, 9.01, 11.39], [1.999, 9.675, 16.711], [7.517, 6.436, 16.449], [3.298, 6.486, 16.241], [5.869, 10.607, 18.178], [6.438, 4.561, 12.412], [8.609, 3.742, 14.057], [9.689, 5.56, 16.698], [-0.014, 4.19, 14.018], [1.102, 1.205, 16.737], [2.49, 4.129, 11.208], [8.326, 0.544, 10.725], [6.36, 3.359, 15.662], [2.489, 8.873, 9.797], [0.461, 5.768, 14.491], [5.137, 9.712, 13.71], [9.646, 1.508, 18.427], [4.696, 2.892, 15.613], [9.304, 7.76, 15.505], [0.424, 10.085, 12.878], [0.638, 9.705, 18.34]]}, "notes_on_the_results": {"known_limit": "Where our DFT code holds a lanthanide's 4f shell in the core, it uses pslibrary's PAW files with an added f projector. That projector was set by agreement with VASP, so a repeat in VASP isn't wholly independent. "}, "run_times": ["melt and quench of 2 cells with the learned potential PET-MAD, 64 runs (174 atoms): 2,247 to 5,195 s each on 4 vCPUs (AMD EPYC, Intel Xeon).", "r²SCAN relaxation in our DFT code, 128 runs (174 atoms): 154 to 872 s each on 16 vCPUs (AMD EPYC, Intel Xeon).", "HSE06 single point in our DFT code, 4 runs (174 atoms): 819 to 1,365 s each on 16 vCPUs (AMD EPYC, Intel Xeon)."]}